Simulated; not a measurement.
{"molecule": "RhFCl2", "what": "How dichlorofluororhodium ionises, takes up an electron and breaks into ions, in the gas", "formula": "Cl2FRh", "about": "Each species is calculated as one molecule in vacuum, in its lowest form found. Molecules are chosen to fill series, and some have never been made.", "series": ["The ions of MFCl2, in the gas", "The ions of RhCl2X, in the gas", "The ions of RhF₃₋ₙClₙ, in the gas", "The ions of RhFClₙ, in the gas", "Ions by the loss of F from MFCl2, in the gas", "Ions by the loss of X from RhCl2X, in the gas", "Ions by the loss of F from RhF₃₋ₙClₙ, in the gas", "Ions by the loss of F from RhFClₙ, in the gas", "Ions by the loss of Cl from MFCl2, in the gas", "Ions by the loss of Cl from RhCl2X, in the gas", "Ions by the loss of Cl from RhF₃₋ₙClₙ, in the gas"], "method": {"program": "PySCF 2.15.1, with density fitting. Our own code converges most of its orbitals, by direct minimisation, moves the atoms, and does some of its sums in a faster order.", "structures": "Relaxed in ωB97X-D3(BJ) and def2-TZVP (def2-SVP on C and H past 12 atoms), with core potentials beyond Kr, and with diffuse s and p functions for an anion. Differences of its forces gave the harmonic vibrations. Hirshfeld's charges and spins rest on spherical, spin-restricted Hartree–Fock atoms in their ground configurations, with fractional fillings.", "search": "A neutral's shapes, conformers and spins were searched with the learned potential OrbMol-v2, and then with DFT. Each ion was relaxed in its likely spins, first in def2-SVP, from the neutral's structure, from forms that the potential proposed and, with up to 8 atoms, from stretched and bent ones. It's the lowest form that any start reached, even if its bonds changed. Other isomers weren't searched for, and may lie lower.", "energies": "Differences of single points on those structures, with all electrons and scalar relativity (X2C), in x2c-TZVPPall with diffuse s, p and d functions (on H, x2c-TZVPall with a diffuse s). Each electronic state is the lowest found in ωB97X-D3(BJ), and the other methods start from it. Open shells are unrestricted, and so is a singlet where that was found to lower it. The main method is ωB97M-V, whose VV10 term is added after convergence, and B2GP-PLYP is a double hybrid. Each species has the spin that is lowest in ωB97M-V, unless all three other functionals put another lower. PBE0, and r²SCAN more so, tend to spread a hole or an extra electron too widely, which makes such ions too stable. An anion counts only if it holds its electron, in ωB97M-V and at its own structure, since the energy of one that doesn't depends on the basis.", "CCSD(T)": "On BHandHLYP's determinant of the same state, in x2c-QZVPPall with diffuse s to f functions (on H, x2c-TZVPPall with diffuse s and p). The empty orbitals are cut to the natural ones with fillings over about 10⁻⁴, and MP2 adds the rest. The valence is correlated, with the outer core of groups 1 to 12 and the filled d shell of groups 13 and 14. It isn't extrapolated to a complete basis.", "shared_terms": "Every method's value includes the same spin–orbit shift, from two-component X2C with Boettger's screening, in a split-valence basis, with 30% exact and 70% non-collinear Slater exchange, whose spin part is scaled where a transition metal's spin would otherwise change. In tests that scaling itself lowered a state by up to 0.14 eV (2% of an ionisation energy), and which states had it isn't recorded. The shift can also miss much of a degenerate level's lowering, which matters most in small radicals of heavy metals. Adiabatic values and thresholds are for 0 K, with the same unscaled zero-point energies. Vertical ones have none. An affinity is positive where the anion lies below the neutral.", "neutrals_whose_search_was_refined_in_PBE0-D3(BJ)_in_dft": ["RhCl2"]}, "checks_against_measurements": ["On 24 measured vertical ionisation energies of transition metals' compounds (d⁰ and d¹⁰ halides and oxides, metallocenes and two carbonyls), ωB97M-V is off by a mean of 0.22 eV (2.3%), which passes the limit of 5% that was set beforehand, as do its trends. It had no case like this one, so this counts as unchecked.", "On 23 measured adiabatic ionisation energies of transition metals' compounds (small oxides, carbonyls, Cp compounds and three monofluorides), ωB97M-V is off by a mean of 0.22 eV (2.9%), which passes the limit of 5% that was set beforehand, as do its trends. It had no case like this one, so this counts as unchecked.", "On 36 measured adiabatic electron affinities of transition metals' compounds (mostly oxides and carbonyls, with only two halides), ωB97M-V is off by a mean of 0.20 eV (9.8%), which passes the limit of 12% that was set beforehand, as do its trends. It had no case like this one, so this counts as unchecked.", "On 14 measured vertical detachment energies (two thirds of them of metal halides' closed-shell anions), ωB97M-V is off by a mean of 0.13 eV (2.7%), but that is too few to judge. It gave no value for 1 more. Its mean signed error is -2.0%, and its largest is 0.22 eV. Its differences between related molecules are 17% off, and 5 of the 5 that are clearly not zero have the right sign. The other methods' mean errors are PBE0-D3(BJ) 11.1% on 14, r²SCAN-D4 15.0% on 14, B2GP-PLYP-D3(BJ) 5.4% on 14, CCSD(T) 1.2% on 14.", "On 16 measured thresholds of dissociative ionisation (of halomethanes, three hydrides and three carbonyls), ωB97M-V is off by a mean of 0.25 eV (2.1%), which passes the limit of 3% that was set beforehand, as do its trends. It had no case like this one, so this counts as unchecked.", "Vertical affinities and the other thresholds have no check of their own."], "check_of_the_search": "120 of these molecules, of up to 25 atoms, were drawn at random and calculated again from other starts, with twice the search. Of 63 main-group ones, 59 kept their ionisation energies and adiabatic affinity within 0.05 eV (about 0.5% of an ionisation energy), and in 1 a value changed by over 0.2 eV or only one search found the ion. Of 57 with a transition metal, 54 kept their ionisation energies and adiabatic affinity within 0.05 eV (about 0.5% of an ionisation energy), and in none a value changed by over 0.2 eV or only one search found the ion.", "check_in_a_second_code": "Psi4 1.11 repeated ωB97M-V's single points for 56 small molecules drawn at random, from its own first guess and with no search for the electronic state. Of 99 adiabatic ionisation energies and affinities, 88 agree within 0.02 eV (about 0.2% of an ionisation energy, or 1% of an affinity), and 9 differ by over 0.1 eV. In 8 of those Psi4's total energies are the higher, as they would be if it stopped in a higher state. The median difference is 0.3 meV. ", "doubts": ["Some of these results are doubtful; see the notes after them."], "ionisation": {"vertical_ionisation_energy": {"eV": {"ωB97M-V": 10.73, "PBE0-D3(BJ)": 10.44, "r²SCAN-D4": 10.07, "B2GP-PLYP-D3(BJ)": 10.55, "CCSD(T)": 10.5}, "agreement": "They agree on its sign, and span 0.66 eV (6% of ωB97M-V's).", "of_which_eV": {"spin–orbit": 0.02}}, "adiabatic_ionisation_energy": {"eV": {"ωB97M-V": 10.65, "PBE0-D3(BJ)": 10.37, "r²SCAN-D4": 10.05, "B2GP-PLYP-D3(BJ)": 10.13, "CCSD(T)": 10.46}, "agreement": "They agree on its sign, and span 0.60 eV (6% of ωB97M-V's).", "of_which_eV": {"zero-point": 0.01, "spin–orbit": 0.02}}, "the_ion's_relaxation_from_the_neutral's_structure_in_ωB97M-V_eV": -0.09, "the_orbital_that_is_emptied_in_ωB97M-V": {"percent_on": {"Rh 4d": 52, "Cl 3p": 45}, "rms_radius_Å": 1.5, "without_that_electron_it_is_a": "quartet"}}, "attachment": {"vertical_electron_affinity": {"eV": {"ωB97M-V": 3.7, "PBE0-D3(BJ)": 3.41, "r²SCAN-D4": 3.14, "B2GP-PLYP-D3(BJ)": 3.53, "CCSD(T)": 3.57}, "agreement": "They agree on its sign, and span 0.56 eV (15% of ωB97M-V's).", "of_which_eV": {"spin–orbit": 0.07}}, "adiabatic_electron_affinity": {"eV": {"ωB97M-V": 4.01, "PBE0-D3(BJ)": 3.72, "r²SCAN-D4": 3.46, "B2GP-PLYP-D3(BJ)": 3.82, "CCSD(T)": 3.88}, "agreement": "They agree on its sign, and span 0.55 eV (14% of ωB97M-V's).", "of_which_eV": {"zero-point": 0.04, "spin–orbit": 0.02}}, "anion's_vertical_detachment_energy": {"eV": {"ωB97M-V": 4.88, "PBE0-D3(BJ)": 4.54, "r²SCAN-D4": 4.11, "B2GP-PLYP-D3(BJ)": 4.66, "CCSD(T)": 4.71}, "agreement": "They agree on its sign, and span 0.77 eV (16% of ωB97M-V's).", "of_which_eV": {"spin–orbit": 0.02}}, "the_ion's_relaxation_from_the_neutral's_structure_in_ωB97M-V_eV": -0.33, "the_extra_electron's_orbital_in_the_relaxed_anion_in_ωB97M-V": {"percent_on": {"Rh 4d": 72, "Cl 3p": 28}, "rms_radius_Å": 1.6, "without_that_electron_it_is_a": "quintet"}}, "breaking": {"a_threshold_is": "The least energy that an electron has to bring, for two parts at rest in their lowest forms. An ion can appear later than that, since no barrier or rate of breaking is calculated, and attachment happens only at the molecule's resonances, which aren't calculated either. A negative threshold means that the step gives out energy. To break a bond into neutrals or an ion pair, an electron usually has to excite the molecule first, which can take several eV more than the energy given. Only the breaks that are listed were calculated, and another, such as one within a ligand or the loss of H2 or HX, may need less.", "breaks": [{"parts": [{"species": "RhCl2", "name": "rhodium dichloride", "spins": {"RhCl2": "quartet", "RhCl2⁺": "quintet", "RhCl2⁻": "triplet"}, "in_ωB97M-V_eV": {"adiabatic ionisation energy": 10.34, "adiabatic electron affinity": 3.38}}, {"species": "F", "name": "fluorine atom", "spins": {"F": "doublet", "F⁺": "triplet", "F⁻": "singlet"}, "in_ωB97M-V_eV": {"adiabatic ionisation energy": 17.43, "adiabatic electron affinity": 3.34}}], "thresholds": [{"bond dissociation energy at 0 K": "RhFCl2 → RhCl2 + F", "eV": {"ωB97M-V": 2.73, "PBE0-D3(BJ)": 2.85, "r²SCAN-D4": 3.34, "B2GP-PLYP-D3(BJ)": 2.91, "CCSD(T)": 2.9}, "agreement": "They agree on its sign, and span 0.61 eV (22% of ωB97M-V's).", "of_which_eV": {"zero-point": -0.06, "spin–orbit": 0.01}}, {"dissociative ionisation": "e⁻ + RhFCl2 → RhCl2⁺ + F + 2 e⁻", "eV": {"ωB97M-V": 13.07, "PBE0-D3(BJ)": 12.85, "r²SCAN-D4": 13.02, "B2GP-PLYP-D3(BJ)": 12.82, "CCSD(T)": 13.02}, "agreement": "They agree on its sign, and span 0.25 eV (2% of ωB97M-V's).", "of_which_eV": {"zero-point": -0.06, "spin–orbit": -0.02}, "dissociation_energy_of_RhFCl2⁺_into_these_in_ωB97M-V_eV": 2.42}, {"dissociative ionisation": "e⁻ + RhFCl2 → RhCl2 + F⁺ + 2 e⁻", "eV": {"ωB97M-V": 20.16, "PBE0-D3(BJ)": 20.28, "r²SCAN-D4": 20.86, "B2GP-PLYP-D3(BJ)": 20.28, "CCSD(T)": 20.23}, "agreement": "They agree on its sign, and span 0.70 eV (3% of ωB97M-V's).", "of_which_eV": {"zero-point": -0.06, "spin–orbit": 0.02}, "dissociation_energy_of_RhFCl2⁺_into_these_in_ωB97M-V_eV": 9.51}, {"dissociative attachment": "e⁻ + RhFCl2 → RhCl2⁻ + F", "eV": {"ωB97M-V": -0.65, "PBE0-D3(BJ)": -0.33, "r²SCAN-D4": 0.15, "B2GP-PLYP-D3(BJ)": -0.54, "CCSD(T)": -0.48}, "agreement": "They disagree on its sign, and span 0.80 eV (123% of ωB97M-V's).", "of_which_eV": {"zero-point": -0.07, "spin–orbit": -0.01}, "dissociation_energy_of_RhFCl2⁻_into_these_in_ωB97M-V_eV": 3.36}, {"dissociative attachment": "e⁻ + RhFCl2 → RhCl2 + F⁻", "eV": {"ωB97M-V": -0.61, "PBE0-D3(BJ)": -0.37, "r²SCAN-D4": 0.05, "B2GP-PLYP-D3(BJ)": -0.44, "CCSD(T)": -0.44}, "agreement": "They leave its sign open, as one is within 0.05 eV of zero, and span 0.66 eV (108% of ωB97M-V's).", "of_which_eV": {"zero-point": -0.06, "spin–orbit": 0.02}, "dissociation_energy_of_RhFCl2⁻_into_these_in_ωB97M-V_eV": 3.4}, {"ion pair": "e⁻ + RhFCl2 → RhCl2⁺ + F⁻ + e⁻", "eV": {"ωB97M-V": 9.73, "PBE0-D3(BJ)": 9.63, "r²SCAN-D4": 9.73, "B2GP-PLYP-D3(BJ)": 9.47, "CCSD(T)": 9.68}, "agreement": "They agree on its sign, and span 0.26 eV (3% of ωB97M-V's).", "of_which_eV": {"zero-point": -0.06, "spin–orbit": -0.02}}]}, {"parts": [{"species": "RhFCl", "name": "chlorofluororhodium", "spins": {"RhFCl": "quartet", "RhFCl⁺": "triplet", "RhFCl⁻": "triplet"}, "in_ωB97M-V_eV": {"adiabatic ionisation energy": 10.59, "adiabatic electron affinity": 2.94}}, {"species": "Cl", "name": "chlorine atom", "spins": {"Cl": "doublet", "Cl⁺": "triplet", "Cl⁻": "singlet"}, "in_ωB97M-V_eV": {"adiabatic ionisation energy": 12.99, "adiabatic electron affinity": 3.59}}], "thresholds": [{"bond dissociation energy at 0 K": "RhFCl2 → RhFCl + Cl", "eV": {"ωB97M-V": 1.87, "PBE0-D3(BJ)": 2.12, "r²SCAN-D4": 2.59, "B2GP-PLYP-D3(BJ)": 2.0, "CCSD(T)": 2.03}, "agreement": "They agree on its sign, and span 0.72 eV (39% of ωB97M-V's).", "of_which_eV": {"zero-point": -0.04, "spin–orbit": -0.01}}, {"dissociative ionisation": "e⁻ + RhFCl2 → RhFCl⁺ + Cl + 2 e⁻", "eV": {"ωB97M-V": 12.46, "PBE0-D3(BJ)": 12.56, "r²SCAN-D4": 12.82, "B2GP-PLYP-D3(BJ)": 12.44, "CCSD(T)": 12.57}, "agreement": "They agree on its sign, and span 0.38 eV (3% of ωB97M-V's).", "of_which_eV": {"zero-point": -0.03, "spin–orbit": -0.04}, "dissociation_energy_of_RhFCl2⁺_into_these_in_ωB97M-V_eV": 1.81}, {"dissociative ionisation": "e⁻ + RhFCl2 → RhFCl + Cl⁺ + 2 e⁻", "eV": {"ωB97M-V": 14.86, "PBE0-D3(BJ)": 15.09, "r²SCAN-D4": 15.62, "B2GP-PLYP-D3(BJ)": 14.89, "CCSD(T)": 14.93}, "agreement": "They agree on its sign, and span 0.76 eV (5% of ωB97M-V's).", "of_which_eV": {"zero-point": -0.04, "spin–orbit": 0.01}, "dissociation_energy_of_RhFCl2⁺_into_these_in_ωB97M-V_eV": 4.2}, {"dissociative attachment": "e⁻ + RhFCl2 → RhFCl⁻ + Cl", "eV": {"ωB97M-V": -1.07, "PBE0-D3(BJ)": -0.68, "r²SCAN-D4": -0.31, "B2GP-PLYP-D3(BJ)": -1.01, "CCSD(T)": -0.98}, "agreement": "They agree on its sign, and span 0.76 eV (71% of ωB97M-V's).", "of_which_eV": {"zero-point": -0.06, "spin–orbit": -0.04}, "dissociation_energy_of_RhFCl2⁻_into_these_in_ωB97M-V_eV": 2.94}, {"dissociative attachment": "e⁻ + RhFCl2 → RhFCl + Cl⁻", "eV": {"ωB97M-V": -1.71, "PBE0-D3(BJ)": -1.4, "r²SCAN-D4": -0.98, "B2GP-PLYP-D3(BJ)": -1.5, "CCSD(T)": -1.5}, "agreement": "They agree on its sign, and span 0.73 eV (43% of ωB97M-V's).", "of_which_eV": {"zero-point": -0.04, "spin–orbit": 0.03}, "dissociation_energy_of_RhFCl2⁻_into_these_in_ωB97M-V_eV": 2.3}, {"ion pair": "e⁻ + RhFCl2 → RhFCl⁺ + Cl⁻ + e⁻", "eV": {"ωB97M-V": 8.88, "PBE0-D3(BJ)": 9.04, "r²SCAN-D4": 9.25, "B2GP-PLYP-D3(BJ)": 8.93, "CCSD(T)": 9.05}, "agreement": "They agree on its sign, and span 0.37 eV (4% of ωB97M-V's).", "of_which_eV": {"zero-point": -0.03, "spin–orbit": 0.0}}]}], "notes": ["In ωB97M-V the lowest dissociative ionisation here is e⁻ + RhFCl2 → RhFCl⁺ + Cl + 2 e⁻, at 12.46 eV. It's the lowest in the other methods too.", "In ωB97M-V the lowest dissociative attachment here is e⁻ + RhFCl2 → RhFCl + Cl⁻, at -1.71 eV. It's the lowest in the other methods too."]}, "structures": [{"species": "RhFCl2", "spin": "triplet", "⟨S²⟩_in_ωB97M-V": 2.01, "spins_relaxed": ["singlet", "triplet", "quintet"], "electronic_energies_of_other_low_spins_over_this_one_eV": {"singlet": {"ωB97M-V": 0.17, "PBE0-D3(BJ)": 0.34, "r²SCAN-D4": 0.42, "B2GP-PLYP-D3(BJ)": 0.18}, "quintet": {"ωB97M-V": 0.53, "PBE0-D3(BJ)": 0.47, "r²SCAN-D4": 0.38, "B2GP-PLYP-D3(BJ)": 0.48}}, "starts_relaxed": {"by the learned potential": 54, "by DFT": 15}, "in_ωB97X-D3(BJ)": {"parts": [{"part": "Rh", "count": 1, "Hirshfeld_charge_e": 0.56, "Hirshfeld_spin": 1.47}, {"part": "F", "count": 1, "distances_Å": {"Rh–F": 1.832}, "Hirshfeld_charge_e": -0.26, "Hirshfeld_spin": 0.2}, {"part": "Cl", "count": 1, "distances_Å": {"Rh–Cl": 2.176}, "Hirshfeld_charge_e": -0.15, "Hirshfeld_spin": 0.1}, {"part": "Cl", "count": 1, "distances_Å": {"Rh–Cl": 2.162}, "Hirshfeld_charge_e": -0.15, "Hirshfeld_spin": 0.24}], "angles_degrees": {"Cl–Rh–Cl": [99], "Cl–Rh–F": [102, 159]}, "zero_point_energy_eV": 0.119, "harmonic_wavenumbers_cm⁻¹": "123 126 167 413 420 663", "atoms_Å": "Rh 0.000 0.000 0.000; F -1.635 -0.603 0.566; Cl 1.193 -0.102 1.817; Cl 1.509 0.754 -1.352"}}, {"species": "RhFCl2⁺", "spin": "quartet", "⟨S²⟩_in_ωB97M-V": 3.77, "spins_relaxed": ["doublet", "quartet", "sextet"], "electronic_energies_of_other_low_spins_over_this_one_eV": {"doublet": {"ωB97M-V": 0.14, "PBE0-D3(BJ)": 0.31, "r²SCAN-D4": 0.4, "B2GP-PLYP-D3(BJ)": 0.33}}, "starts_relaxed": {"by the learned potential": 60, "by DFT": 25}, "in_ωB97X-D3(BJ)": {"parts": [{"part": "Rh", "count": 1, "Hirshfeld_charge_e": 0.81, "Hirshfeld_spin": 1.74}, {"part": "F", "count": 1, "distances_Å": {"Rh–F": 1.801}, "Hirshfeld_charge_e": -0.15, "Hirshfeld_spin": 0.28}, {"part": "Cl", "count": 1, "distances_Å": {"Rh–Cl": 2.097}, "Hirshfeld_charge_e": 0.21, "Hirshfeld_spin": 0.52}, {"part": "Cl", "count": 1, "distances_Å": {"Rh–Cl": 2.112}, "Hirshfeld_charge_e": 0.12, "Hirshfeld_spin": 0.45}], "angles_degrees": {"Cl–Rh–Cl": [101], "Cl–Rh–F": [104, 155]}, "zero_point_energy_eV": 0.129, "harmonic_wavenumbers_cm⁻¹": "127 128 162 464 477 727", "atoms_Å": "Rh 0.000 0.000 0.000; F -1.671 -0.452 0.498; Cl 1.150 -0.333 1.721; Cl 1.476 0.681 -1.348"}}, {"species": "RhFCl2⁻", "spin": "quartet", "⟨S²⟩_in_ωB97M-V": 3.76, "spins_relaxed": ["doublet", "quartet"], "electronic_energies_of_other_low_spins_over_this_one_eV": {"doublet": {"ωB97M-V": -0.04, "PBE0-D3(BJ)": 0.03, "r²SCAN-D4": 0.02, "B2GP-PLYP-D3(BJ)": 0.01}}, "starts_relaxed": {"by the learned potential": 40, "by DFT": 17}, "in_ωB97X-D3(BJ)": {"parts": [{"part": "Rh", "count": 1, "Hirshfeld_charge_e": 0.39, "Hirshfeld_spin": 2.45}, {"part": "F", "count": 1, "distances_Å": {"Rh–F": 1.99}, "Hirshfeld_charge_e": -0.45, "Hirshfeld_spin": 0.18}, {"part": "Cl", "count": 2, "distances_Å": {"Rh–Cl": 2.352}, "Hirshfeld_charge_e": -0.47, "Hirshfeld_spin": 0.18}], "angles_degrees": {"Cl–Rh–Cl": [121], "Cl–Rh–F": [119, 120]}, "zero_point_energy_eV": 0.079, "harmonic_wavenumbers_cm⁻¹": "61 86 89 290 308 434", "atoms_Å": "Rh 0.000 0.000 0.000; F 0.911 0.776 -1.589; Cl 0.948 0.277 2.134; Cl -2.066 -1.091 -0.270"}}], "notes_on_the_results": {"doubts": ["The doublet of RhFCl2⁺ lies too close to its quartet to be sure of its spin.", "The methods disagree on the spin of RhFCl2⁻: the doublet is lower in ωB97M-V, by up to 0.04 eV. The relaxed RhFCl2⁻ is taken as the quartet in every method.", "In B2GP-PLYP-D3(BJ), RhFCl2⁻ slid away from the electronic state that it started in.", "The methods disagree on the spin of RhCl2⁺: the triplet is lower in ωB97M-V, by up to 0.05 eV. The relaxed RhCl2⁺ is taken as the quintet in every method.", "The methods disagree on the spin of RhFCl⁺: the quintet is lower in r²SCAN-D4, by up to 0.16 eV. The relaxed RhFCl⁺ is taken as the triplet in every method."]}, "run_times": ["search over shapes, conformers and spins, with the learned potential OrbMol-v2, 2 runs (3 to 4 atoms): 12 to 24 s each on 4 vCPUs (AMD EPYC).", "ωB97X-D3(BJ) relaxations of a neutral species, with its vibrations, and its single points in four functionals and with spin–orbit coupling, and its ions at that structure, its Hartree–Fock orbitals and its dipole in small fields, in PySCF, 5 runs (1 to 4 atoms): 14 to 1,194 s each on 4 vCPUs (AMD EPYC).", "CCSD(T) in a quadruple-zeta basis, in PySCF, 6 runs (4 atoms): 672 to 2,063 s each on 16 vCPUs (AMD EPYC).", "search over the ions' shapes, conformers and spins, with the learned potential OrbMol-v2, 3 runs (3 to 4 atoms): 26 to 38 s each on 4 vCPUs (AMD EPYC).", "ωB97X-D3(BJ) relaxations of a cation, with its vibrations, and its single points in four functionals and with spin–orbit coupling, in PySCF, 5 runs (1 to 4 atoms): 10 to 1,435 s each on 4 vCPUs (AMD EPYC).", "ωB97X-D3(BJ) relaxations of an anion, with its vibrations, and its single points in four functionals and with spin–orbit coupling, in PySCF, 5 runs (1 to 4 atoms): 13 to 1,423 s each on 4 vCPUs (AMD EPYC).", "CCSD(T) in a quadruple-zeta basis, in PySCF, 12 runs (3 atoms): 135 to 671 s each on 8 vCPUs (AMD EPYC, Intel Xeon).", "CCSD(T) in a quadruple-zeta basis, in PySCF, 6 runs (1 atoms): 6 to 10 s each on 4 vCPUs (AMD EPYC)."]}